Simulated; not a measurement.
{"what": "Modifying a surface, as before an etch: O replaced by S, on bare α-quartz SiO₂(0001), closed by siloxane bridges", "coverage": "10 exchanges in the cell, which is 7.0 per nm², or 10/7 for each (1×1) cell of the unreconstructed face", "series": "The coverage changes, through 1, 2, 4, 5, 7 and 10 in the cell.", "method": "Plane-wave PAW DFT in our DFT code, with a smooth cutoff centred on 570 eV, a Γ-centred 2×2 mesh, a dipole correction, and Gaussian smearing of 0.02 eV, extrapolated to zero. Slabs and gases were relaxed in r²SCAN+rVV10. RPBE, rev-vdW-DF2 and HSE06 are single points on the r²SCAN+rVV10 structures and lattice, and of those only rev-vdW-DF2 has dispersion. The cell keeps the untreated lattice, so a modified layer can be strained. Energies have no zero-point, thermal or spin–orbit terms, and none is a barrier. Each slab's energy had a search for lower electronic states, spin-polarised ones included (a lighter one in HSE06). Each gas is the lowest of a few shapes, in each functional's own lowest spin, which needn't be the measured ground state.", "starting_surface": "H₁₄O₇₇Si₃₅, over 143.6 Å². The slab was cut from the bulk crystal, with five planes of Si. Its lowest layers are held at the bulk's places, and their cut bonds are capped with OH. Its top was annealed with the learned potential PET-MAD-S 1.6, and r²SCAN+rVV10 then chose among several forms. Its highest filled level lies at its back.", "search": "Basin hopping with short anneals, on the learned potentials PET-MAD-XS and PET-MAD-S (1.6), which have no spin, tried 10,024 structures, with the added atoms on the surface, in its bonds and beneath it. From the lowest, 200 more were tried on another learned potential. The lowest structures at a neighbouring coverage (after a further search) were also tried here, first on a learned potential. The structure shown was missed by this coverage's own search, and found by a further search from a neighbouring coverage's lowest. The surface's own atoms could move, but none was added or lost beyond the exchange, which fixes only the net composition. A structure didn't count if a molecule had come off, if two like added atoms had bonded, if one lay among the held atoms, or if it stood over 6 Å above the starting top. DFT calculated 28 of them and relaxed 23, with PET-MAD-S choosing the optimiser's steps. The lowest in this cell needn't be the real surface's form, nor one that it can reach.", "known_errors": "This surface's values haven't been checked against measurements. On elemental metals, r²SCAN+rVV10 overbound 14 measured adatoms by a mean 12% of their bonds (0.41 eV), and RPBE erred by 5%. Against nine measured enthalpies of reactions among main-group gases, the bare electronic energies were off by a mean 2% (0.16 eV) in r²SCAN+rVV10, 8% in RPBE, 5% in rev-vdW-DF2 and 2% in HSE06. Against four of tungsten's fluorides, which also lack spin–orbit coupling, r²SCAN+rVV10 overbound by a mean 7% (0.9 eV). Removal energies haven't been checked against measurements, and aren't etch rates. They can jump by several eV between coverages, with how well the hole heals. Of about 1,600 whose remaining atoms another calculation also reached, a fifth were over 10% lower with the rest in its lowest known form. RPBE's removal energies can be far below the others'. In one test each on Si, TiN and HfO₂, relaxing the slabs in RPBE at its own volume raised them by 1, 5 and 19% (up to 0.65 eV), which closed under a fifth of that difference. A second search, twice as hard and from another seed, ended over 0.05 eV a cell above or below the first in 3 of 78 plain overlayers, and in 33 of 76 rebuilt layers. Those 33 differed by a median 3% of the mean reaction energy (0.04 eV), and four by over 10%. On the same structures and one k-point, VASP differed from our DFT code by a mean 0.7% in both 173 reaction energies (0.01 eV) and 100 removal energies (0.03 eV). Lower structures can still have been missed. A rebuilt layer's shift of levels depends on the structure that its search ended in, which all the methods share. In 76 such layers a second search moved it by a mean 22% (0.24 eV) in r²SCAN+rVV10, and by up to 2 eV, with a change of sign. It moved 78 plain overlayers' shifts by a mean 4%, and seven of those by 0.05 to 0.5 eV.", "lowest_structure_in_r²SCAN+rVV10": "Back bonds broken in the cell, besides those of the atoms that were exchanged: 0. Added atoms that lie beneath a neighbour: 3. Atoms other than H, N, O, S and halogens that lie over 1.2 Å from the starting places that they best match: 4 Si (up to 2.8 Å; 2 lifted by over 1.5 Å, and at most 2.8).", "reaction_energies_eV (negative is downhill)": [{"reaction": "O(surface) + H₂S(g) → S(surface) + H₂O(g)", "mean_from_the_starting_surface": {"r²SCAN+rVV10": 1.32, "RPBE": 1.06, "rev-vdW-DF2": 1.15, "HSE06": 1.25}, "methods_on_its_sign": "they agree", "mean_from_7_to_10_in_the_cell": {"r²SCAN+rVV10": 1.26, "RPBE": 1.21, "rev-vdW-DF2": 1.13, "HSE06": 1.25}}, {"reaction": "O(surface) + 1/2 S₂(g) → S(surface) + 1/2 O₂(g)", "mean_from_the_starting_surface": {"r²SCAN+rVV10": 2.99, "RPBE": 2.66, "rev-vdW-DF2": 2.81, "HSE06": 2.92}, "methods_on_its_sign": "they agree"}], "the_modified_layer": {"about": "All in r²SCAN+rVV10, as means over each group. For the surface's own atoms, two numbers are the values before and after the modification. Bonds are judged by distance. A back bond joins two of the starting surface's atoms, other than H and terminal groups, and counts as broken once it's 25% longer or another atom has gone into it. ICOHP (more negative for a stronger covalent bond, and not a bond energy) and the bond order ICOBI come from our DFT code's own, still provisional projection, and compare only between bonds of the same elements. Bader's charges are left out where their basins are in doubt. Löwdin's depend on the projection, and show only trends.", "added_atoms": [{"atoms": "7 S, bonded to 2 Si", "height_over_those_Å": 1.08, "Bader_charge_e": -1.4, "Löwdin_charge_e": -0.32, "S–Si": {"length_Å": 2.131, "range_Å": [2.09, 2.16], "ICOHP_eV": -6.97, "ICOBI": 0.9}}, {"atoms": "3 S, bonded to 2 Si, with at least one of those over 0.6 Å above it", "height_over_those_Å": -0.79, "Bader_charge_e": -1.42, "Löwdin_charge_e": -0.31, "S–Si": {"length_Å": 2.11, "range_Å": [2.09, 2.15], "ICOHP_eV": -6.87, "ICOBI": 0.88}}], "lowest_and_highest_added_atom_over_the_starting_top_Å": [-2.6, 3.32], "mean_distance_to_the_nearest_like_added_atom_Å": {"S": 3.39}, "the_surface's_atoms": [{"atoms": "5 Si, bonded to 1 S of the added atoms", "rise_Å": -0.05, "Bader_charge_e": [3.35, 3.24], "change_of_Löwdin_charge_e": -0.22, "back_bonds_an_atom": {"before": 4.0, "kept": 3.0, "lost_in_the_exchange": 1.0}, "kept_back_bonds": {"to": "O", "length_Å": [1.612, 1.619], "ICOHP_eV": [-9.09, -8.82], "ICOBI": [0.756, 0.756]}}, {"atoms": "4 Si, bonded to 2 S of the added atoms", "rise_Å": 0.87, "Bader_charge_e": [3.35, 3.09], "change_of_Löwdin_charge_e": -0.46, "back_bonds_an_atom": {"before": 4.0, "kept": 2.0, "lost_in_the_exchange": 2.0}, "kept_back_bonds": {"to": "O", "length_Å": [1.607, 1.621], "ICOHP_eV": [-9.14, -8.48], "ICOBI": [0.76, 0.746]}}, {"atoms": "1 lifted Si, bonded to 3 S of the added atoms", "rise_Å": 2.48, "Bader_charge_e": [3.35, 2.93], "change_of_Löwdin_charge_e": -0.73, "back_bonds_an_atom": {"before": 4.0, "kept": 1.0, "lost_in_the_exchange": 3.0}, "kept_back_bonds": {"to": "O", "length_Å": [1.613, 1.626], "ICOHP_eV": [-9.01, -8.03], "ICOBI": [0.753, 0.721]}}, {"atoms": "1 lifted Si, bonded to 4 S of the added atoms", "rise_Å": 2.77, "Bader_charge_e": [3.35, 2.72], "change_of_Löwdin_charge_e": -1.02, "back_bonds_an_atom": {"before": 4.0, "kept": 0.0, "lost_in_the_exchange": 4.0}}], "broken_back_bonds_in_the_cell": 0}, "levels_eV": {"about": "The edges are the highest filled and lowest empty levels on the mesh, from the vacuum over the top face. The whole slab's are often states of its untreated back, so the upper half's take only levels with a third or more of their weight above about the starting slab's middle, and can jump by 1 eV or more as a level crosses that share. They are a thin slab's, which may be surface states, and aren't the bulk's ionisation energy or electron affinity.", "edges": {"r²SCAN+rVV10": {"before": {"whole_slab": [-8.75, -2.26], "upper_half": [-8.84, -1.56]}, "after": {"whole_slab": [-6.58, -2.54], "upper_half": [-6.58, -2.54]}}, "HSE06": {"before": {"whole_slab": [-9.69, -1.99], "upper_half": [-9.74, -1.36]}, "after": {"whole_slab": [-7.08, -2.28], "upper_half": [-7.08, -2.28]}}}, "rise_of_the_vacuum_level_over_the_held_atoms'_potential": {"r²SCAN+rVV10": 0.0, "RPBE": 0.03, "rev-vdW-DF2": -0.04, "HSE06": -0.04}}, "other_structures": {"others_that_r²SCAN+rVV10_relaxed_to_within_0.01_to_0.2_eV_a_cell": 3, "some_with_other_sites_or_bonds (which needn't be the next lowest)": [{"r²SCAN+rVV10_energy_above_this_one_eV_a_cell": 0.96, "added_atoms": "7 S bonded to 2 Si; 3 S bonded to 2 Si, with at least one of those over 0.6 Å above it. Broken bonds of the surface's own: 1. New ones: 1."}, {"r²SCAN+rVV10_energy_above_this_one_eV_a_cell": 1.89, "added_atoms": "8 S bonded to 2 Si; 1 S bonded to 1 Si; 1 S bonded to 2 Si, with at least one of those over 0.6 Å above it. Broken bonds of the surface's own: 2. New ones: 2."}, {"r²SCAN+rVV10_energy_above_this_one_eV_a_cell": 2.63, "added_atoms": "9 S bonded to 2 Si; 1 S bonded to 1 Si. Broken bonds of the surface's own: 0."}]}, "structure": {"about": "Relaxed in r²SCAN+rVV10, in Cartesian Å, and without its 49 deepest atoms.", "cell": [[12.878, 0.0, 0.0], [-6.439, 11.153, 0.0], [0.0, 0.0, 27.0]], "added": ["S 3.41 8.07 13.25", "S 3.27 4.60 12.75", "S 9.17 0.33 12.57", "S 0.41 6.67 12.00", "S -3.92 8.73 10.45", "S 1.95 9.33 10.26", "S 3.21 6.45 10.08", "S 0.61 7.16 8.25", "S 3.26 5.28 7.36", "S 2.33 10.36 7.33"], "others": ["Si 2.53 6.50 12.07", "Si 3.37 9.60 11.77", "O 4.76 9.79 10.95", "Si 4.07 4.65 10.79", "O 5.65 4.95 10.71", "Si 8.19 0.24 10.68", "O 6.60 0.49 10.60", "O 1.78 1.63 10.01", "Si -0.17 6.17 9.99", "O -1.64 6.87 9.97", "O 10.06 3.64 9.93", "O 3.80 3.31 9.91", "O -0.81 2.00 9.83", "O 4.20 0.70 9.82", "O 7.43 3.43 9.81", "O -0.29 4.58 9.80", "O 6.19 8.10 9.66", "O -1.13 9.47 9.65", "O 8.89 1.28 9.65", "Si 5.54 9.57 9.55", "Si -0.89 11.06 9.50", "Si 6.69 4.82 9.49", "O 6.65 10.74 9.49", "O 7.76 6.03 9.46", "Si -2.18 8.28 9.38", "Si 3.24 1.90 9.38", "Si -1.33 3.44 9.33", "Si 8.81 2.85 9.26", "Si 0.43 1.15 9.26", "Si 7.65 7.63 9.22", "O 4.80 9.60 8.11", "O 5.99 4.75 8.04", "O 6.08 0.21 7.99", "O -2.46 8.11 7.78", "O 3.15 1.83 7.75", "O -1.46 3.44 7.71", "O 0.57 1.52 7.68", "O 8.84 3.12 7.66", "O 7.84 7.97 7.63", "Si 1.91 1.49 6.77", "Si -3.68 7.85 6.75", "Si 10.18 3.09 6.73", "Si 5.17 4.69 6.65", "Si 0.41 10.92 6.63", "Si 4.17 9.50 6.63", "Si 1.44 6.16 6.60", "O 1.92 0.01 6.13", "O -3.66 6.36 6.13", "O 10.18 1.61 6.10", "O 4.44 8.02 6.02", "O 5.37 3.22 6.02", "O -0.20 9.58 5.97", "O 0.74 4.86 5.96", "O 5.75 5.75 5.56", "O 6.70 0.97 5.56", "O 1.97 2.53 5.54", "O 4.82 10.49 5.52", "O -3.56 8.87 5.51", "O 1.30 7.35 5.50", "O 10.24 4.09 5.47", "Si -3.97 10.30 4.89", "Si 1.54 3.93 4.89", "Si 0.63 8.71 4.89", "Si 6.14 2.33 4.89", "Si 5.22 7.11 4.89", "Si 10.74 0.74 4.89", "Si -3.05 5.52 4.89"]}, "run_times": ["r²SCAN+rVV10 relaxation of the starting surface in our DFT code, with other functionals' single points (126 atoms): 661 s on 16 vCPUs (AMD EPYC).", "r²SCAN+rVV10 relaxations of a gas in our DFT code, with other functionals' single points, 4 runs (2 to 3 atoms): 143 to 800 s each on 8 vCPUs (AMD EPYC).", "relaxations with the treatment undone, on the learned potential PET-MAD-S (1.6): 197 s on 16 vCPUs (Intel Xeon 6975P-C).", "HSE06 single points in our DFT code, from r²SCAN+rVV10's states (126 atoms): 1,270 s on 32 vCPUs (Intel Xeon).", "basin hopping on the learned potentials PET-MAD-XS and PET-MAD-S (1.6), 5 runs (126 atoms): 2,099 to 3,505 s each on 16 vCPUs (AMD EPYC, Intel Xeon).", "random changes to structures, with no calculation: 10 s on 4 vCPUs (AMD EPYC).", "relaxations with a learned potential, and not DFT, 4 runs (126 atoms): 2 to 8 s each on one shared H100.", "r²SCAN+rVV10 relaxations of a coverage's candidates in our DFT code, with other functionals' single points, 3 runs (126 atoms): 954 to 3,851 s each on 16 vCPUs (AMD EPYC 9755, Intel Xeon 6975P-C).", "HSE06 single points in our DFT code, from r²SCAN+rVV10's states (126 atoms): 43 s on one H100."]}